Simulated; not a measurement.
{"formula": "LaYAu2Bi4", "space_group": "P4mm", "property": "plasma frequency and Fermi velocity", "method": {"name": "r²SCAN+rVV10", "program": "The DFT code and BoltzTraP2 26.3.1", "known_error": "In our tests on 28 metals, its plasma frequencies missed the measured ones by 13% in the median and were mostly too high, most of all in the magnets Fe and FeSn, at 1.7 and 2.6 times the measured."}, "notes": ["BoltzTraP2 interpolated the bands from 600 irreducible k-points. The sums over the Fermi surface are at 300 K, without spin–orbit coupling. The plasma frequency is Drude's, unscreened. All electrons are taken to have one mean free path λ, which isn't calculated. Correlations that make electrons heavier are left out."], "values": {"plasma_frequency_eV": 4.37, "rms_fermi_velocity_1e5_m_per_s": 7.69, "resistivity_times_mean_free_path_1e-16_ohm_m2": 22.7, "lowest_plasma_frequency_eV": 2.99, "highest_plasma_frequency_eV": 4.92, "resistivity_times_mean_free_path_along_best_axis_1e-16_ohm_m2": 19.3, "resistivity_times_mean_free_path_along_worst_axis_1e-16_ohm_m2": 35.1}, "structure": {"cell": {"a": 4.631, "c": 9.942}, "sites": [["La", "1a", 0, 0, 0], ["Y", "1b", 0.5, 0.5, 0.4702], ["Au", "2c", 0.5, 0, 0.2497], ["Bi", "1a", 0, 0, 0.4325], ["Bi", "1b", 0.5, 0.5, 0.0596], ["Bi", "2c", 0.5, 0, 0.7311]], "relaxed_in": "r²SCAN+rVV10", "starting_structure": "a calculated one from the Open Quantum Materials Database"}, "ground_state": {"method": "r²SCAN+rVV10", "program": "dft", "energy_above_hull_meV_per_atom": 58, "magnetic_order": "none"}, "notes_on_the_results": {"notes": ["The plasma frequency is 4.92 eV in the ab plane and 2.99 along c, with a root mean square of 4.37. On their own k-mesh, these sums have 0.33 states per eV and atom at the Fermi level.", "The resistivity times λ is 19.3 × 10⁻¹⁶ Ω m² in the ab plane and 35.1 along c, with a harmonic mean of 22.7."]}, "run_times": {"this_property": ["r²SCAN+rVV10 single point with band energies (8 atoms, 196 k-points, bands at 50 k-points): 23 s on 4 vCPUs (AMD EPYC).", "r²SCAN+rVV10 single point with band energies, 6 runs (8 atoms, 196 k-points): from 11 s (bands at 105 k-points) to 35 s (bands at 320 k-points) on 16 vCPUs (AMD EPYC), summing to 2.6 min.", "BoltzTraP2, band interpolation and Boltzmann transport, 4 runs (8 atoms, 5 bands): from 6 s (50 irreducible k-points) to 8 s (600 irreducible k-points) on 4 vCPUs (Intel Xeon), summing to 29 s.", "Together these used 45 vCPU-minutes."]}}